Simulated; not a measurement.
{"formula": "Rb4U3PuO12", "space_group": "C2/m", "property": "Bader charges", "method": {"name": "r²SCAN+U (U = 1 eV on uranium and 1 eV on Pu), with Bader's analysis of the density", "program": "our DFT code", "known_error": "In our tests on over 100 crystals, our DFT code's and VASP's mean charges of an element differed by 0.01 e in the median, and by about 0.3 e at most, in perchlorates, where our DFT code's match a calculation with all the electrons."}, "notes": ["Sites are numbered by element in the order of the structure's list, and are given only where an element's atoms differ by 0.05 e or more.", "A Bader charge is not an oxidation state: in a salt it's usually smaller, and in an alloy it also counts how the atoms share the space.", "Our own script averages the atoms' charges, and gives any maximum of the density on a bond between two like atoms of a non-metal or metalloid to those atoms.", "The values leave out spin–orbit coupling.", "The remaining notes are on the crystal's structure and ground state.", "The ground state's moments on uranium and plutonium are the spins alone, without the orbital moments that spin–orbit coupling brings. The real moments on uranium and plutonium, and their order, may be quite different, or they may vanish.", "In our tests on UO₂, CeO₂ and CeF₃, the gap in r²SCAN+U was about 1 to 3 eV too narrow (against the measured gaps in Chen and Kaltsoyannis, J. Phys. Chem. C 126, 11426, 2022; Lukens et al., Chemical Science, 2023; and Itoh et al., Journal of Luminescence, 2009).", "With spin–orbit coupling a gap in r²SCAN+U is usually too narrow, so it needn't be nearer the real one than the gap without.", "r²SCAN+U can choose the wrong magnetic order, or give one to a crystal that really has none.", "With a U, an order of the f orbitals can distort a crystal far more than it really does."], "caution": "The crystal's structure or ground state is in some doubt; see the notes after the results.", "values": {"mean_charges_e": {"Rb": 0.84, "U": 2.89, "Pu": 2.49, "O": -1.21}, "charges_of_unlike_sites_e": {"U1": 3.01, "U2": 2.83}, "mean_basin_volumes_Å3": {"Rb": 22.3, "U": 15.0, "Pu": 16.3, "O": 14.7}}, "structure": {"cell": {"a": 8.684, "b": 12.26, "c": 7.511, "beta": 125.1}, "sites": [["Rb", "2a", 0, 0, 0], ["Rb", "2b", 0, 0.5, 0], ["Rb", "4f", 0.25, 0.25, 0.5], ["U", "2c", 0, 0, 0.5], ["U", "4e", 0.25, 0.25, 0], ["Pu", "2d", 0, 0.5, 0.5], ["O", "4g", 0, 0.2505, 0], ["O", "4i", 0.2358, 0, 0.4969], ["O", "8j", 0.1219, 0.1218, 0.7426], ["O", "8j", 0.1312, 0.3721, 0.7591]], "relaxed_in": "r²SCAN+U (U = 1 eV on uranium and 1 eV on Pu)", "starting_structure": "a calculated one from the Alexandria database"}, "ground_state": {"method": "r²SCAN+U", "program": "our DFT code", "energy_above_hull_meV_per_atom": 29, "magnetic_order": "antiferromagnetic"}, "notes_on_the_results": {"notes": ["The remaining notes are on the crystal's structure and ground state.", "The crystal's structure is within 0.1 Å of space group I4/mmm.", "The crystal's relaxation began in space group Im-3m with 20 atoms in the primitive cell, and didn't keep that symmetry.", "The ground state's band edges weren't searched for again with spin–orbit coupling, so its gap with that may be too wide."]}, "run_times": {"this_property": ["Our DFT code, r²SCAN+U single point with Bader charges (40 atoms, 54 k-points, spin-polarised): 2.7 min on 16 vCPUs (Intel Xeon)."]}}